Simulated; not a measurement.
{"material": "perovskite BaZrO₃ with 1 Bi for Ba and 1 Na for Ba in 8 formula units, in the lowest arrangement found, stress-free", "wanted": "its permittivity, soft modes and gap, as a capacitor's dielectric", "series": ["perovskite BaMO₃ with 1 Bi for Ba and 1 Na for Ba in 8 formula units, in the lowest arrangement found, stress-free: M changes", "perovskite BaZrO₃ with 1 M for Ba and 1 Na for Ba in 8 formula units, in the lowest arrangement found, stress-free: M changes", "perovskite BaZrO₃ with 1 Bi for Ba and 1 M for Ba in 8 formula units, in the lowest arrangement found, stress-free: M changes", "perovskite BaZrO₃ with 1 Bi for Ba in 8 formula units, made neutral, in the lowest arrangement found, stress-free: what makes it neutral changes", "perovskite AZrO₃ with 1 Bi for A and 1 Na for A in 8 formula units, in the lowest arrangement found, stress-free: A changes"], "method": "Plane-wave PAW DFT in VASP 6.6.1 (a patched build, r10), at 0 K and without spin, in a neutral periodic cell, Ba₆BiNaZr₈O₂₄. It has a cutoff of 600 eV, mostly the GW potentials, a correction for Pulay stress, and 8 k-points, moved a quarter of a step off Γ. The learned potential PET-MAD relaxed all 3 distinct arrangements of the added and missing atoms. It then searched for distortions from 40 shaken starts, and PBEsol relaxed its lowest 3 minima and went on from the lowest. Each functional relaxed the atoms and the lattice itself, and went on downhill wherever a vibration at Γ was unstable, alone or with a strain, whose stiffness was taken from the learned potential. So only distortions with this cell's period were tried. Force constants are by central differences: along all 117 directions in PBEsol, and along the soft and polar ones (28 in r²SCAN+rVV10 and 26 in the LDA) in the others, with PBEsol's between the rest. Optical permittivities and Born charges are by perturbation theory, which VASP doesn't have for meta-GGAs. So each permittivity that is labelled r²SCAN+rVV10 has that functional's structure and forces, but PBEsol's optical part and Born charges on that structure. For fields of 1 MV/cm, the atoms are relaxed at fixed strain under the field's forces on their zero-field Born charges, with the symmetry that the field leaves. Gaps are on a finer mesh through Γ. A hybrid's is for the r²SCAN+rVV10 structure, as PBEsol's gap there plus the hybrid's change from it on a coarse mesh. The dielectric-dependent hybrid is PBE0 with its share of exact exchange set to 1 over PBEsol's mean optical permittivity there. In r²SCAN+rVV10 the force on an atom of Na has a numerical ripple as it crosses the real-space grid. That was measured by sliding the whole crystal rigidly, at one k-point, and taken off the force constants, though some of it remains in the structure and in the values in a field. ", "definitions": "Permittivities are relative and at fixed strain, for one domain with classical ions at 0 K, and have no part from moving walls, hopping defects or carriers. a, b and c are the conventional axes of the ideal perovskite structure, as this cell deforms them. Where it shears them, values along a, b and c are along the three perpendicular directions that lie nearest to them. A mean is a third of the trace. A numerical range is for every force constant being 0.1 eV/Å² stiffer or softer, and a permittivity is given as over a value where a direction that carries a dipole is too flat to resolve. The permittivity between two fields is the change in electric displacement over the change in field, each applied to the relaxed cell. An axis's soft mode is the lowest transverse vibration that gives at least a tenth of the ions' permittivity along it, or else the one that gives most. Where several give about a tenth, a slight change in the forces can change which that is. A negative frequency is an imaginary one. A polar distortion is one that allows a polarisation which the ions on their ideal sites wouldn't, and may be only a dopant's off-centring. Shifts are from the nearest ideal sites, less the anions' mean shift. Their polarisation has no part from the electrons, and includes that of the atoms that move around a dopant or vacancy, which isn't ferroelectricity. Space groups hold within 0.012 Å, and coordinations are Hoppe's effective ones. A cell's framework is the bonds of the cations on Zr's sites, up to 1.3 times each one's mean length. The cell counts as its phase while it keeps most of the ideal framework's bonds, gains few others, and keeps roughly its shape, so it may be tilted, distorted, or rebuilt around a dopant.", "known_errors": ["Against measurements, where the first method is judged by marks that were set beforehand. In these checks alone, a cell with any polar distortion counts as having a 1/ε of 0, since none of the measured crystals is ferroelectric.", "1/ε of zirconates, hafnates, scandates and like perovskites at room temperature, in r²SCAN+rVV10, PBEsol and the LDA: 22 values are off by a mean 10%, 13% and 11%, or with signs −2.5%, −8% and −2.3% (mark 20%). That passes.", "1/ε between undoped oxides or their axes, in r²SCAN+rVV10, PBEsol and the LDA: 20 changes are off by 23%, 24% and 26% of their mean size (mark 50%); the sign is right in 20, 20 and 20 of 20 (mark 80%). That passes. Scored again afterwards, with each polar cell's own permittivity: 20 changes are off by 24%, 26% and 26% of their mean size; the sign is right in 20, 19 and 20 of 20.", "1/ε with doping or alloying, in rutile, perovskites and MgO, where Al in rutile has only a sign, in r²SCAN+rVV10, PBEsol and the LDA: 7 changes are off by 132%, 122% and 136% of their mean size (mark 50%); the sign is right in 8, 5 and 7 of 10 (mark 80%). That misses. Scored again afterwards, with each polar cell's own permittivity: 7 changes are off by 62%, 72% and 63% of their mean size; the sign is right in 8, 6 and 7 of 10.", "The permittivity in a field has no check against measurements for such oxides.", "Undoped oxides' soft modes at room temperature, in r²SCAN+rVV10, PBEsol and the LDA: 11 values are off by a mean 17%, 27% and 15%, or with signs −14%, −27% and −9% (mark 15%). That misses.", "Undoped oxides' lattice constants at room temperature, in r²SCAN+rVV10, PBEsol and the LDA: 12 values are off by a mean 0.2%, 0.3% and 1.2%, or with signs −0.2%, −0.3% and −1.2% (mark 0.5%). That passes.", "Undoped oxides' optical permittivity, which for the first method is PBEsol's on its structure, in r²SCAN+rVV10, PBEsol and the LDA: 7 values are off by a mean 15%, 16% and 15%, or with signs 15%, 16% and 15% (mark 10%). That misses.", "Undoped oxides' gaps, mostly optical ones, in HSE06, the dielectric-dependent hybrid, r²SCAN+rVV10, PBEsol and the LDA: 18 values are off by a mean 8%, 6%, 29%, 42% and 40%, or with signs −2.6%, 3.0%, −29%, −42% and −40% (mark 10%); 11 changes are off by 38%, 20%, 38%, 48% and 43% of their mean size (mark 50%); the sign is right in 10, 11, 10, 9 and 10 of 11 (mark 80%). That passes.", "A ferroelectric cell's permittivity is that of one frozen domain. So a dopant or strain that makes it more polar can lower it here, and yet raise it at room temperature, by bringing the Curie point nearer. No such permittivity has a check against measurements.", "A finer k-mesh moved a soft mode's force constant by up to 0.1 eV/Å² in rutile, anatase and SrTiO₃, which is about 3% of a permittivity of 100, and 30% of one of 1,000. Equivalent axes can differ by as much. Four cases were repeated whole on finer meshes, which moved their gaps by under 1%.", "In the first 63 repeats in Quantum ESPRESSO, with other potentials, PBEsol's 1/ε differed by a median 3%. Soft crystals differed more: KTaO₃'s permittivity was about 330 here and 2,500 there, and BaO's 109 and 75.", "A doped cell is one arrangement, and not an average over them. So the arrangement, and the cell's shape, can decide the sign of a change, and of a trend with the share.", "The learned potential slightly favours polar forms. Of the first 135 cells that were searched again from another seed, two ended lower, by 1 and 4 meV per formula unit. "], "doubts": ["Some of these results are doubtful; see the notes after them."], "static_permittivity_along_a_b_c": {"r²SCAN+rVV10": [42.1, 41.5, 47.5], "PBEsol": [49.1, 46.8, 59.5]}, "mean_static_permittivity": {"r²SCAN+rVV10": 43.7, "PBEsol": 51.8}, "principal_static_permittivities": {"r²SCAN+rVV10": [41.5, 41.7, 47.9], "PBEsol": [46.8, 49.1, 59.5]}, "optical_permittivity_along_a_b_c": {"PBEsol on the r²SCAN+rVV10 structure": [4.92, 5.01, 4.93], "PBEsol": [4.92, 5.01, 4.94]}, "along c (the most polarisable axis in PBEsol)": {"static_permittivity's_numerical_range": {"r²SCAN+rVV10": [42.9, 61.4], "PBEsol": [50.1, "no upper bound"]}, "permittivity_between_fields_of_±1_MV_per_cm": {"r²SCAN+rVV10": 48.4, "PBEsol": 59.2}, "polarisation_gained_in_each_field_uC_per_cm2": {"r²SCAN+rVV10": [4.38, 4.02], "PBEsol": [5.52, 4.79]}, "energy_stored_in_each_field_J_per_cm3": {"r²SCAN+rVV10": [2.24, 2.01], "PBEsol": [2.75, 2.35]}}, "its_share_of_the_ions'_permittivity": {"r²SCAN+rVV10": [0.11, 0.18], "PBEsol": [0.11, 0.28]}, "the_cell's_lowest_and_highest_optical_vibration_per_cm": {"PBEsol": [38, 792]}, "gap_eV": {"r²SCAN+rVV10": 3.83, "PBEsol": 3.31, "HSE06": 4.85, "dielectric-dependent hybrid": 5.16}, "dielectric-dependent_hybrid's_share_of_exact_exchange": 0.202, "space_group": {"r²SCAN+rVV10": "Pm, with a polar distortion", "PBEsol": "Pm, with a polar distortion", "LDA": "Pm, with a polar distortion"}, "a_b_c_A": {"r²SCAN+rVV10": [4.193, 4.161, 4.187], "PBEsol": [4.18, 4.147, 4.178]}, "angles_deg": {"r²SCAN+rVV10": [90.0, 90.2, 90.0], "PBEsol": [90.0, 90.3, 90.0]}, "volume_per_formula_unit_A3": {"r²SCAN+rVV10": 73.04, "PBEsol": 72.42}, "mean_polar_shift_of_Zr_along_a_b_c_A": {"r²SCAN+rVV10": [-0.054, 0.0, 0.046], "PBEsol": [-0.054, 0.0, 0.052]}, "polarisation_of_the_ions'_shifts_by_formal_charges_uC_per_cm2": {"r²SCAN+rVV10": 14.8, "PBEsol": 15.6}, "mean_angle_at_the_anions_that_join_octahedra_deg": {"r²SCAN+rVV10": 169.6, "PBEsol": 168.9}, "what_explains_them_in_r²SCAN+rVV10": {"by_element": {"Ba": {"mean_bond_A": 2.919, "shortest_bond_A": 2.707, "coordination": 11.2, "largest_shift_A": 0.18, "mean_PBEsol_born_charge_along_a_b_c_e": [2.76, 2.67, 2.75]}, "Na": {"mean_bond_A": 2.739, "shortest_bond_A": 2.552, "coordination": 7.3, "largest_shift_A": 0.45, "mean_PBEsol_born_charge_along_a_b_c_e": [1.23, 1.28, 1.22]}, "Bi": {"mean_bond_A": 2.348, "shortest_bond_A": 2.309, "coordination": 5.0, "largest_shift_A": 0.71, "mean_PBEsol_born_charge_along_a_b_c_e": [3.79, 4.69, 3.75]}, "Zr": {"mean_bond_A": 2.097, "shortest_bond_A": 2.009, "coordination": 5.9, "mean_PBEsol_born_charge_along_a_b_c_e": [5.92, 6.08, 5.93]}, "O": {"largest_shift_A": 0.35, "mean_PBEsol_born_charge_along_a_b_c_e": [-2.87, -2.94, -2.87]}}, "framework's_bonds": {"ideal": 48, "lost": 0, "new": 0}, "valence_edge": {"over_the_mean_potential_at_the_oxygen_cores_eV": 121.87, "elements'_shares": {"O": 0.99}}, "conduction_edge": {"over_the_mean_potential_at_the_oxygen_cores_eV": 125.7, "elements'_shares": {"Zr": 0.85, "O": 0.08, "Ba": 0.05}}}, "changes": {"from": "perovskite BaZrO₃, stress-free", "1000 over the mean static permittivity": {"r²SCAN+rVV10": 2.3, "PBEsol": 1.3, "methods_agree_on_the_sign": "yes"}, "the permittivity between fields of ±1 MV/cm along the most polarisable axis": {"r²SCAN+rVV10": 0.0, "PBEsol": 3.0, "methods_agree_on_the_sign": "too close to tell"}, "the gap, in eV": {"r²SCAN+rVV10": 0.09, "PBEsol": 0.06, "HSE06": 0.1, "dielectric-dependent hybrid": 0.09, "methods_agree_on_the_sign": "yes"}}, "r²SCAN+rVV10_structure": {"cell_A": [[8.387, 0.0, -0.016], [0.0, 8.322, 0.0], [-0.016, 0.0, 8.373]], "fractional_positions": {"Ba": "0.9921 0.0000 0.9972; 0.9949 0.0000 0.5054; 0.9910 0.5000 0.5135; 0.5019 0.0000 0.5104; 0.5079 0.5000 0.9938; 0.5052 0.5000 0.5091", "Na": "0.9634 0.5000 0.9629", "Bi": "0.4498 0.0000 0.0609", "Zr": "0.2425 0.2605 0.2542; 0.2493 0.2496 0.7540; 0.2425 0.7395 0.2542; 0.2493 0.7504 0.7540; 0.7524 0.2512 0.2472; 0.7482 0.2485 0.7545; 0.7524 0.7488 0.2472; 0.7482 0.7515 0.7545", "O": "0.2648 0.2096 0.0022; 0.0031 0.2647 0.2529; 0.2516 0.0000 0.2516; 0.2546 0.2662 0.4977; 0.0022 0.2437 0.7462; 0.2530 0.0000 0.7239; 0.2648 0.7904 0.0022; 0.0031 0.7353 0.2529; 0.2895 0.5000 0.2316; 0.2546 0.7338 0.4977; 0.0022 0.7563 0.7462; 0.2425 0.5000 0.7731; 0.7581 0.2668 0.9996; 0.5007 0.2100 0.2382; 0.7752 0.0000 0.2408; 0.7499 0.2440 0.4976; 0.5006 0.2630 0.7446; 0.7544 0.0000 0.7487; 0.7581 0.7332 0.9996; 0.5007 0.7900 0.2382; 0.7165 0.5000 0.2625; 0.7499 0.7560 0.4976; 0.5006 0.7370 0.7446; 0.7584 0.5000 0.7368"}}, "notes_on_the_results": {"doubts": ["In PBEsol a vibration that carries a dipole is so soft that the static permittivity along c (the most polarisable axis in PBEsol) is uncertain by more than 20%.", "In r²SCAN+rVV10, PBEsol and the LDA the cell is polar, so its permittivity may be a frozen ferroelectric's, and far from that at room temperature."]}, "run_times": ["a search with the learned potential PET-MAD (40 atoms): 268 s on 16 vCPUs (AMD EPYC).", "PBEsol relaxation in VASP, 4 runs (40 atoms): 425 to 498 s each on 32 vCPUs (AMD EPYC).", "PBEsol forces on displaced atoms in VASP, 8 runs (40 atoms): 1,363 to 3,544 s each on 32 vCPUs (AMD EPYC, Intel Xeon).", "r²SCAN+rVV10 relaxation in VASP, 2 runs (40 atoms): 1,405 to 1,942 s each on 32 vCPUs (AMD EPYC).", "PBEsol permittivity and Born charges by perturbation theory in VASP, 2 runs (40 atoms): 2,048 to 2,066 s each on 32 vCPUs (AMD EPYC, Intel Xeon).", "r²SCAN+rVV10 forces on displaced atoms in VASP, 9 runs (40 atoms): 1,004 to 2,351 s each on 32 vCPUs (AMD EPYC, Intel Xeon).", "r²SCAN+rVV10 forces on a crystal that slides across the grid in VASP, 2 runs (40 atoms): 694 to 2,246 s each on 16 vCPUs (AMD EPYC, Intel Xeon).", "r²SCAN+rVV10 relaxation under constant forces in VASP, 7 runs (40 atoms): 954 to 1,808 s each on 32 vCPUs (AMD EPYC).", "r²SCAN+rVV10 levels on a fine mesh in VASP (40 atoms): 628 s on 32 vCPUs (AMD EPYC).", "PBEsol relaxation under constant forces in VASP, 2 runs (40 atoms): 850 to 861 s each on 32 vCPUs (AMD EPYC).", "PBEsol levels on a fine mesh in VASP, 2 runs (40 atoms): 663 to 679 s each on 32 vCPUs (AMD EPYC).", "LDA relaxation in VASP (40 atoms): 718 s on 32 vCPUs (AMD EPYC).", "LDA forces on displaced atoms in VASP, 5 runs (40 atoms): 223 to 1,567 s each on 32 vCPUs (AMD EPYC).", "LDA permittivity and Born charges by perturbation theory in VASP (40 atoms): 1,705 s on 32 vCPUs (AMD EPYC).", "LDA relaxation under constant forces in VASP, 2 runs (40 atoms): 479 to 706 s each on 32 vCPUs (AMD EPYC, Intel Xeon).", "LDA levels on a fine mesh in VASP (40 atoms): 493 s on 32 vCPUs (AMD EPYC).", "HSE06 single point in VASP (40 atoms): 1,217 s on 32 vCPUs (AMD EPYC).", "dielectric-dependent hybrid single point in VASP (40 atoms): 795 s on 32 vCPUs (AMD EPYC)."]}